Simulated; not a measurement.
{"formula": "Ca5In2Sb6", "space_group": "Pbam", "property": "spin–orbit splittings at the band edges", "method": {"name": "r²SCAN with spin–orbit coupling", "program": "dft", "known_error": "In our tests on 11 semiconductors with no atom heavier than tellurium, r²SCAN's split-off energies were typically 5% under the measured ones (in Carrier and Wei, arXiv:cond-mat/0403409), while its gaps are usually too narrow, and its spin splittings have had only one test against measurement (Sakano et al., arXiv:1205.3005)."}, "notes": ["The bands, and so the gap, were made self-consistent with spin–orbit coupling, with no atom moved.", "The crystal has an inversion, which with time reversal keeps every level twofold, so no band's spins are split.", "Coordinates of k are in the reciprocal axes of the conventional cell."], "caution": "The crystal's structure or ground state is in some doubt; see the notes after the results.", "structure": {"cell": {"a": 12.085, "b": 14.233, "c": 4.564}, "sites": [["Ca", "2a", 0, 0, 0], ["Ca", "4g", 0.0904, 0.2478, 0], ["Ca", "4g", 0.1772, 0.5148, 0], ["In", "4h", 0.1634, 0.7135, 0.5], ["Sb", "4g", 0.1625, 0.8295, 0], ["Sb", "4h", 0.037, 0.4044, 0.5], ["Sb", "4h", 0.1504, 0.093, 0.5]], "relaxed_in": "r²SCAN+rVV10", "starting_structure": "a calculated one from the Materials Project"}, "values": {"r²SCAN_gap_without_the_coupling_eV": 0.39, "r²SCAN_gap_with_the_coupling_eV": 0.32, "valence_top_at": "near k = (0, 0.42, 0)", "conduction_bottom_at": "near k = (0, 0.42, 0)", "valence_spin_splitting_meV": 0, "valence_spin_splitting_coefficient_α_eV_Å": 0, "conduction_spin_splitting_meV": 0, "conduction_spin_splitting_coefficient_α_eV_Å": 0}, "measured": ["Measured: band gap 0.64 eV (orthorhombic).", "Measured: optical gap 0.64 eV (Ca5Ga2As6 type, optical absorption)."], "ground_state": {"method": "r²SCAN+rVV10", "program": "dft", "energy_above_hull_meV_per_atom": 0, "magnetic_order": "none"}, "notes_on_the_results": {"notes": ["Without the coupling, neither edge is a threefold level that lies clear of the other bands, so no split-off energy is given.", "The remaining notes are on the crystal's structure and ground state.", "The ground state's band edges weren't searched for again with spin–orbit coupling, so its gap with that may be too wide.", "In r²SCAN+rVV10, a gap as narrow as this crystal's is often half the real one, or less."]}, "run_times": {"this_property": ["r²SCAN single point (26 atoms, 12 k-points): 27 s on 4 vCPUs (AMD EPYC).", "r²SCAN single point (26 atoms, 60 k-points): 19 s on 16 vCPUs (AMD EPYC).", "r²SCAN single point with band energies, 3 runs (26 atoms, 32 k-points): from 25 s (bands at 20 k-points) to 59 s (bands at 70 k-points) on 16 vCPUs (AMD EPYC), summing to 1.9 min.", "r²SCAN+SOC single point with band energies (26 atoms, 20 k-points, with a search for the band edges over many further k-points): 57 s on 16 vCPUs (AMD EPYC).", "Together these used 53 vCPU-minutes."]}}